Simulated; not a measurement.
{"formula": "SrAgIn2", "space_group": "R3m", "property": "plasma frequency and Fermi velocity", "method": {"name": "r²SCAN", "program": "The DFT code and BoltzTraP2 26.3.1", "known_error": "In our tests on 28 metals, its plasma frequencies missed the measured ones by 13% in the median and were mostly too high, most of all in the magnets Fe and FeSn, at 1.7 and 2.6 times the measured."}, "notes": ["BoltzTraP2 interpolated the bands from 196 irreducible k-points. The sums over the Fermi surface are at 300 K, without spin–orbit coupling. The plasma frequency is Drude's, unscreened. All electrons are taken to have one mean free path λ, which isn't calculated. Correlations that make electrons heavier are left out."], "caution": "The crystal's structure or ground state is in some doubt; see the notes after the results.", "values": {"plasma_frequency_eV": 4.77, "rms_fermi_velocity_1e5_m_per_s": 8.47, "resistivity_times_mean_free_path_1e-16_ohm_m2": 19.2, "lowest_plasma_frequency_eV": 3.89, "highest_plasma_frequency_eV": 5.16, "resistivity_times_mean_free_path_along_best_axis_1e-16_ohm_m2": 17.5, "resistivity_times_mean_free_path_along_worst_axis_1e-16_ohm_m2": 23.7}, "structure": {"cell": {"a": 4.754, "c": 17.628}, "sites": [["Sr", "3a", 0, 0, 0], ["Ag", "3a", 0, 0, 0.19], ["In", "3a", 0, 0, 0.5432], ["In", "3a", 0, 0, 0.7891]], "relaxed_in": "r²SCAN", "starting_structure": "a calculated one from the Alexandria database"}, "ground_state": {"method": "r²SCAN", "program": "dft", "energy_above_hull_meV_per_atom": 93, "magnetic_order": "none"}, "notes_on_the_results": {"notes": ["The plasma frequency is 5.16 eV in the ab plane and 3.89 along c, with a root mean square of 4.77. On their own k-mesh, these sums have 0.35 states per eV and atom at the Fermi level.", "The resistivity times λ is 17.5 × 10⁻¹⁶ Ω m² in the ab plane and 23.7 along c, with a harmonic mean of 19.2.", "The remaining notes are on the crystal's structure and ground state.", "Another structure of this formula, one from OQMD in space group Cmcm, lies 70 meV per atom below the crystal."]}, "run_times": {"this_property": ["r²SCAN single point with band energies, 3 runs (4 atoms, 448 k-points): from 26 s (bands at 80 k-points) to 59 s (bands at 320 k-points) on 4 vCPUs (Intel Xeon), summing to 1.9 min.", "BoltzTraP2, band interpolation and Boltzmann transport, 2 runs (4 atoms, 4 bands): 6 s (196 irreducible k-points) and 7 s (80 irreducible k-points) on 4 vCPUs (AMD EPYC).", "Together these used 8.4 vCPU-minutes."]}}